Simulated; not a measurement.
{"formula": "NbCoNi6", "space_group": "C2/m", "property": "magnetocrystalline anisotropy and orbital moments", "method": {"name": "r²SCAN with spin–orbit coupling, in the projected form, by second variation, summed by tetrahedra", "program": "dft", "known_error": "On 20 ferromagnetic metals in our tests, given their measured structures and orders, it had the measured easy direction for 16 and the anisotropy constant within a factor of two for 10, but another order can reverse its sign. r²SCAN has no unique form for spins that can tilt. On 60 random magnets with small cells, in the DFT code but with smearing, older PAW data and coarser k-meshes, the spin–orbit part in its multicollinear form, which we trust less, differed from the projected form's by a median of 21%, and had the other sign for 6. In the projected form, second variation came within 10% of self-consistent runs for 56 of the 58 of those that had both."}, "notes": ["These values belong to the calculated collinear order, which may well not be the real one, and another order would have others.", "The anisotropy field is 2K/M, the magnetic hardness is √(K/μ₀M²), and the bound on the energy product is for a coercivity as large as that field.", "The anisotropy is for 0 K, and includes the dipolar energy. We haven't tested the orbital moments against measurements.", "An element's sites are numbered as they come in the structure.", "The remaining notes are on the crystal's structure and ground state.", "r²SCAN puts the magnetic metals Cr, Fe and Co too low in energy beside many of their compounds, so one that has been made can seem unstable, most of all where that element is among its competing phases.", "r²SCAN can give a metal moments that are too large, or that the real one lacks, and can choose the wrong order."], "caution": "The crystal's structure or ground state is in some doubt; see the notes after the results.", "structure": {"cell": {"a": 7.956, "b": 3.563, "c": 7.166, "beta": 116.46}, "sites": [["Nb", "2a", 0, 0, 0], ["Co", "2c", 0, 0, 0.5], ["Ni", "4i", 0.2459, 0, 0.8631], ["Ni", "4i", 0.2535, 0, 0.3843], ["Ni", "4i", 0.4978, 0, 0.2537]], "relaxed_in": "r²SCAN", "starting_structure": "a calculated one from the Alexandria database"}, "values": {"anisotropy_constant_MJ_per_m3": 0.26, "anisotropy_energy_meV_per_magnetic_atom": 0.049, "easy_axis": "[1 0 −0.40]", "hard_axis": "[0.62 0 1]", "direction_is_clear_of_the_k_point_error": true, "anisotropy_field_T": 1.3, "magnetic_hardness_parameter": 1.13, "bound_on_the_energy_product_kJ_per_m3": 50, "spin_magnetisation_T": 0.5, "orbital_moments_μB": {"spins along [1 0 −0.40]": {"Nb": -0.004, "Co": 0.095, "Ni1": 0.012, "Ni2": 0.038, "Ni3": 0.015}, "spins along b": {"Nb": -0.004, "Co": 0.091, "Ni1": 0.013, "Ni2": 0.038, "Ni3": 0.019}}}, "ground_state": {"method": "r²SCAN", "program": "dft", "energy_above_hull_meV_per_atom": 59, "magnetic_order": "ferromagnetic", "kind_of_order_is_decided_in_this_method": false}, "notes_on_the_results": {"notes": ["Spin–orbit coupling is added to the collinear state by second variation. In r²SCAN the spin moments within atomic spheres are Nb −0.04, Co 2.15, Ni1 0.21, Ni2 0.59, Ni3 0.26 μB. The magnetic atoms are taken to be those of Co and Ni2.", "The easiest direction is [1 0 −0.40]. Spins along b cost 0.049 meV per magnetic atom more, and along [0.62 0 1], the hardest, 0.082. The barrier between the first two is K = 0.257 MJ/m³, to within about 0.072 from the k-points and how they are summed.", "In meV per magnetic atom, the energy along b less that along [1 0 −0.40] is made of +0.0219 from spin–orbit coupling in second variation with smearing, +0.0271 from removing the smearing and −0.0003 from the dipolar fields between the atoms (without a sample's shape). Half the change in each element's spin–orbit energy is Nb −0.0008, Co +0.0500, Ni −0.0286. That splits what two elements cause together equally between them, and would add up to the first part if second order were exact. The shares leave out what removing the smearing adds, so they are at best a rough guide to which element causes the anisotropy.", "Orbital moments are means over a site's atoms, projected on orthogonalised (Löwdin) atomic orbitals, in second variation, and positive where parallel to the atom's spin.", "The dipolar part is summed over the spin density of the run without spin–orbit coupling. It leaves out each atom's field on itself, taking an atom to be all the points that lie nearest to it.", "In its projected form, r²SCAN sees the spin density only along the direction that is being tested, so a tilt of the spins away from that direction has no exchange field.", "The finest k-mesh has 14,580 points. The directions' energies are summed on it by tetrahedra, which have no smearing but converge more slowly with the k-mesh. The density, the spin and orbital moments and the elements' shares have a Gaussian smearing of 0.1 eV. The PAW data and the cutoff, of 561 eV, are the defaults of the DFT code.", "The remaining notes are on the crystal's structure and ground state.", "The magnetic order is undecided, since the lowest states are too close to rank with confidence."]}, "run_times": {"this_property": ["r²SCAN single point (8 atoms, 540 k-points, spin-polarised): 22 s on 8 vCPUs (Intel Xeon).", "NumPy and SciPy, dipolar sum over the spin density: 2 s on 8 vCPUs (Intel Xeon).", "r²SCAN single point with force-theorem magnetic anisotropy, continued from the converged state, 2 runs (8 atoms, 540 k-points, spin-polarised): 3.9 min (4,320-point k-mesh for the non-self-consistent bands) and 10 min (14,580-point k-mesh for the non-self-consistent bands) on 8 vCPUs (Intel Xeon).", "Together these used 1.9 vCPU-hours."]}}